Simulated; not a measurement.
{"formula": "Mg2ZnO3", "space_group": "P-3m1", "property": "point defect", "of": {"defect": "interstitial Zn"}, "method": {"name": "r²SCAN supercell at one k-point, searched from several starting structures in PBEsol, relaxed in VASP, given its energies by single points in our DFT code, corrected for its size, and set against HSE06's band edges", "program": "VASP 6.6.1 for the supercells' structures, with our DFT code for their energies, our DFT code for the band edges and the permittivity, and pydefect 0.10.1 for the correction", "known_error": "This sort of defect wasn't checked systematically, but donors' levels deeper than 0.1 eV were 0.4 eV from measured ones on average, and anion vacancies' 0.6 eV; formation energies were 0.5 eV off for Schottky and Frenkel pairs, nearly all in halides, and a like calculation of neutral oxygen vacancies was 0.8 eV off. All those tests but the oxygen vacancies' had VASP's energies for the supercells, and not our DFT code's. The cells weren't relaxed again in our DFT code, which would usually change the energies only slightly."}, "notes": ["Charges from +2 to 0 were calculated, in a supercell of 96 atoms whose images lie 10.4 Å apart. There, at one mean-value k-point, away from Γ, VASP relaxed six defect structures with PBEsol, and then, with r²SCAN, the best at each charge that the defect held. A relaxation stops, often at its first step in the second functional, once it is predicted to gain under 4 meV more in the first or 8 meV in the second, and that gain is counted. One that runs out of steps may have up to 50 meV left. The size correction (after Kumagai and Oba) uses a static permittivity of 12.3 to 14.2 by axis.", "Only its likeliest places were calculated, so a lower one may have been missed. Only the nearest neighbours are listed, so longer bonds may be left out. HSE06 often makes so wide a gap too narrow, by a few tenths of an eV or, in the widest, by over 2 eV, so levels may lie further from one edge or both than is given, and one just inside the true gap may be missed. The edges' error also passes into the formation energies of charged states, and of those with a shallow or localised carrier.", "The remaining notes are on the crystal's structure and ground state.", "The gap in r²SCAN is typically 20 to 30% too narrow, by our tests."], "caution": "Some of these results are doubtful; see the notes after them.", "structure": {"cell": {"a": 2.991, "c": 7.307}, "sites": [["Mg", "2d", "1/3", "2/3", 0.3341], ["Zn", "1a", 0, 0, 0], ["O", "1b", 0, 0, 0.5], ["O", "2d", "1/3", "2/3", 0.8283]], "relaxed_in": "r²SCAN", "starting_structure": "a calculated one from the Materials Project"}, "values": {"host_band_gap_eV": 4.97, "stable_charges": [2, 1], "further_charges_may_be_stable": true, "transition_levels": [{"charges": "+2/+1", "above_valence_band_eV": null, "below_conduction_band_eV": null}], "formation_energy_with_fermi_level_at_valence_band_top_eV": {"+2": -1.33, "+1": null}, "formation_energy_with_fermi_level_in_mid_gap_eV": 3.64, "growth_for_these_energies": {"favours_the_defect": "most", "chemical_potentials_from_elements_at_0_K_eV": {"Zn": 0.0}, "in_equilibrium_with": ["the phases into which the crystal would decompose, in its place", "elemental Zn"]}, "opposite_growth": {"chemical_potentials_from_elements_at_0_K_eV": {"Zn": -2.17}, "in_equilibrium_with": ["the phases into which the crystal would decompose, in its place", "O₂ gas at 1000 K and 1 bar", "solid ZnO from the Materials Project"], "adds_to_formation_energy_eV": 2.17}, "unpaired_electrons": {"+2": 0, "+1": 1}}, "ground_state": {"method": "r²SCAN", "program": "our DFT code", "energy_above_hull_meV_per_atom": 34, "magnetic_order": "none"}, "notes_on_the_results": {"notes": ["Aligned by the mean electrostatic potential, HSE06's valence-band top lies 0.92 eV below r²SCAN's, and its conduction-band bottom 0.17 eV above r²SCAN's, whose gap is 3.88 eV with the supercell's settings. Unless it is said below, a deep level stays put while those edges move, so its depth changes by that edge's shift.", "The formation energies and levels are from single points in our DFT code with r²SCAN, at the same k-point, on the structures that VASP relaxed: the perfect cell's and the defect's at charges of +2, +1 and 0, and also as the trapped electron distorts it. The elements' energies are our DFT code's too, as the chemical potentials are. The structures, the spins, the orbitals that decide which states count, the band masses and the relaxation that follows a capture are VASP's. So are r²SCAN's own gap and band edges above.", "It isn't known whether the defect can turn negative.", "At a charge of +2, it has 4 O at 1.83 to 2.02 Å. At a charge of +1 the defect has the localised electron. It is shared by two Zn, which close from 2.30 to 2.16 Å and hold 25% of its orbital each.", "These energies put the crystal 34 meV per atom above its competing phases of other formulas, so it is taken as level with them, which narrows the chemical potentials' range or fixes them.", "The following capture's numbers are only for information, and aren't settled, since the energy of one of its two charges isn't. At a charge of +1 the defect can capture a hole from the valence-band top, which frees 3.59 eV. The atoms then move, by 5.8 amu^½ Å in mass-weighted distance, and give 1.26 eV to phonons, so the emission peaks at 2.33 eV. Of that relaxation, 0.37 eV is the correction for the cell's size, mostly for the ions' polarisation beyond it. The motion and its forces are only those within the cell. By the forces that set off that motion, the phonons' mean energy is 67 meV, and so the Huang–Rhys factor is 19. That makes the band 0.68 eV wide at half its height in the cold, and 0.74 eV at 300 K. The two states' parabolas cross 1.1 eV up, which is the classical barrier to capture without light. Any error in HSE06's gap passes into these energies.", "These further numbers aren't settled. By r²SCAN's own states, at +2, +1 and 0, without the trapped one, (+1/0) lies 0.21 eV below the conduction-band bottom.", "At a charge of +1 the electron is loosely trapped. In our tests such ones came out up to 1.1 eV deeper than in HSE06, so that charge's energy and levels aren't settled. Whether a charge more negative than +1 is stable isn't known, since that turns on an energy that this method can't give.", "These numbers aren't settled, and are only for information. With the Fermi level at the valence-band top, the formation energy came out at 2.26 eV at a charge of +1 and 7.20 eV or less at 0. A bound isn't a run's energy, but that of the next charge with a weakly bound carrier added. A localised carrier's energy is from an orbital of the distorted cell without it, and moves with its band edge from r²SCAN to HSE06. Counted from the valence-band top, the runs put the level (+2/+1) at 3.59 eV.", "O₂ is taken as no richer than at 1000 K and 1 bar, and all else is at 0 K. With the Fermi level less than 0.67 eV above the valence-band top its energy is below zero, so it would form until it had pushed the Fermi level back.", "The remaining notes are on the crystal's structure and ground state.", "Learned potentials relaxed some other structures of this formula and put them higher, and DFT didn't calculate them, so one may still be lower."]}, "run_times": {"this_property": ["Our DFT code, r²SCAN single point, 6 runs: from 3 s (6 atoms, 243 k-points) to 35 s (97 atoms, 1 k-point, spin-polarised, charged cell) on 4 vCPUs, summing to 2.0 min.", "Our DFT code, HSE06 single point with band energies (6 atoms, 147 k-points, bands at 3 k-points): 15 s on 16 vCPUs (AMD EPYC).", "Our DFT code, r²SCAN single point with band energies, 2 runs (6 atoms, 400 k-points): 3 s (bands at 4 k-points) and 4 s (bands at 26 k-points) on 4 vCPUs.", "Our DFT code, r²SCAN DFPT Γ-point phonons, permittivity and Born charges with their ground state (6 atoms, 243 k-points, further k-points of its own for the field's response): 12 s on 4 vCPUs (AMD EPYC 9R45).", "pydefect, finite-size charge corrections, 12 runs: 2 to 4 s each on 4 vCPUs, summing to 35 s.", "Its runs, timed or not, include those on the perfect crystal, and any on an element, but not those behind its hull of competing phases."]}}